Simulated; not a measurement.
{"formula": "Rb2TiI4Cl2", "space_group": "C2/m", "property": "orbital make-up of the electronic states", "method": {"name": "r²SCAN+rVV10, with Löwdin's projections of the states", "program": "our DFT code", "known_error": "In our tests on 61 crystals, our DFT code and VASP agreed within 0.05 eV on a centre and 1 point on a share nine times in ten, but another choice of orbitals often changes a share by 10 to 60% of itself, and typically moves a centre by 0.1 eV, or by 0.3 for an early metal's d and 0.7 for a metal's p."}, "notes": ["Our DFT code projects the states on free atoms' orbitals, made orthogonal by Löwdin's method, and our own script averages over energy, so counts and shares are approximate.", "A shell's centre is the mean energy of the middle 80% of its filled states, over all its element's atoms, and its marks are the means around their 10% and 90% points. Its count includes its share of the bonds, so a formally empty shell has one too.", "Energies are from the valence-band top, and states are counted down to −17 eV. A shell may have gaps between its marks, so its centre is a mean and needn't be a level. Weight in a distant band can pull a mark far out, and the centre too.", "The shares of the highest filled and the lowest empty state are means over any states that are degenerate with them. Those within 0.3 eV can differ, since a flatter band nearby can outweigh that state.", "The rest of the states lies in shells that aren't named, such as most elements' outer s, or in no orbital, as between the atoms. Most metals' empty p shells aren't projected on, so their neighbours' counts and shares take in part of that weight.", "These states are calculated without spin–orbit coupling, which would split I 5p and Rb 4p.", "The remaining notes are on the crystal's structure and ground state.", "The gap of a halide in r²SCAN+rVV10 is typically 25 to 35% too narrow, by our tests."], "structure": {"cell": {"a": 12.638, "b": 7.92, "c": 6.361, "beta": 98.15}, "sites": [["Rb", "4i", 0.3425, 0, 0.7012], ["Ti", "2a", 0, 0, 0], ["I", "8j", 0.1019, 0.2482, 0.7942], ["Cl", "4i", 0.1412, 0, 0.2736]], "relaxed_in": "r²SCAN+rVV10", "starting_structure": "a calculated one from the Alexandria database"}, "values": {"filled_shells": {"Rb 4p": {"electrons_per_atom": 6.0, "centre_eV": -10.1, "lower_mark_eV": -10.1, "upper_mark_eV": -10.0}, "Ti 3d": {"electrons_per_atom": 2.5, "centre_eV": -2.71, "lower_mark_eV": null, "upper_mark_eV": -1.4}, "I 5p": {"electrons_per_atom": 5.4, "centre_eV": -1.41, "lower_mark_eV": -3.0, "upper_mark_eV": -0.3}, "Cl 3p": {"electrons_per_atom": 5.5, "centre_eV": -2.82, "lower_mark_eV": -4.0, "upper_mark_eV": -1.0}}, "shares_within_0.3_eV_of_the_valence_band_top_percent": {"I 5p": 93, "Cl 3p": 4, "Ti 3d": 2, "the rest": 1}, "shares_within_0.3_eV_of_the_conduction_band_bottom_percent": {"Ti 3d": 83, "I 5p": 11, "Cl 3p": 3, "the rest": 2}, "shares_of_the_highest_filled_state_percent": {"I 5p": 98, "Ti 3d": 1}, "shares_of_the_lowest_empty_state_percent": {"Ti 3d": 87, "I 5p": 8, "the rest": 4}}, "ground_state": {"method": "r²SCAN+rVV10", "program": "our DFT code", "energy_above_hull_meV_per_atom": 26, "magnetic_order": "none"}, "notes_on_the_results": {"notes": ["Part of Ti 3d lies far down, among the s bands, which pull its lower mark down to −6.4 eV, so that isn't given as a value.", "The highest energy at which Rb 4p holds most of the states is −9.95 eV, and the next band begins 5.50 eV above that."]}, "run_times": {"this_property": ["Our DFT code, r²SCAN+rVV10 single point with density of states (9 atoms, 4×4×4 k-mesh, 9×9×9 k-mesh for the density of states): 42 s on 16 vCPUs (Intel Xeon)."]}}